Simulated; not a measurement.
{"formula": "MnWO4", "space_group": "P2/c", "property": "the elastic constants, and the bulk, shear and Young's moduli", "method": {"name": "small strains, starting from the crystal as relaxed in optB88-vdW", "program": "VASP 6.6.1", "run_in": "optB88-vdW", "as_run": ["VASP strained the relaxed crystal, in optB88-vdW."], "in_general": "The cell is strained slightly along each independent direction, its atoms are relaxed, and the elastic constants are read from the stresses, in the ground state's own method and magnetic order. The moduli are Hill's means for a dense polycrystal at 0 K. They say how a perfect crystal gives at first, and nothing of when it yields or breaks. Our DFT code, VASP or ABINIT gives the forces and stresses, and our own scripts fit the constants to them. Outside our DFT code they also relax the atoms, and they correct VASP's stress for its cutoff."}, "notes": ["VASP strained the relaxed crystal, in optB88-vdW."], "values": {"bulk_modulus_in_GPa": 131, "shear_modulus_in_GPa": 58, "Young's_modulus_in_GPa": 151}, "structure": {"cell": {"a": 4.751, "b": 5.76, "c": 5.011, "beta": 91.01}, "sites": [["Mn", "2e", 0, 0.1767, 0.25], ["W", "2f", 0.5, 0.6784, 0.25], ["O", "4g", 0.2431, 0.1243, 0.5996], ["O", "4g", 0.2837, 0.3937, 0.0618]], "relaxed_in": "optB88-vdW", "starting_structure": "a measured one from the Crystallography Open Database"}, "notes_on_the_results": {"notes": ["Elastic constants in GPa (atoms relaxed under strains of about 1%, x along a and y in the plane of a and b): C₁₁ = 189, C₁₂ = 87.2, C₁₃ = 101, C₂₂ = 182, C₂₃ = 94.4, C₃₃ = 266, C₄₄ = 67.5, C₅₅ = 71.4, C₆₆ = 41.9, C₁₅ = 8.3, C₂₅ = −4.0, C₃₅ = 13.9, C₄₆ = −8.8.", "A polycrystal, by Hill's mean: bulk modulus 131 GPa, shear modulus 57.7 GPa, Young's modulus 151 GPa, Poisson's ratio 0.31."]}, "run_times": {"this_calculation": ["The learned potential PET-OMat, finite-difference Hessian to precondition DFT's relaxation, 9 runs (24 atoms): 9 to 12 s each on 4 vCPUs (AMD EPYC), summing to 94 s.", "VASP, optB88-vdW relaxation in a fixed cell for the elastic constants, 9 runs (24 atoms, 72 k-points, spin-polarised): from 9.2 min (2 steps) to 61 min (5 steps) on 32 vCPUs, summing to 3.1 h.", "Together these used 101 vCPU-hours."]}}